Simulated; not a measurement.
{"formula": "SrCaAuSb", "space_group": "F-43m", "property": "Pockels effect", "method": {"name": "r²SCAN perturbation theory for χ⁽²⁾, the Raman tensors and the Born charges, and r²SCAN+rVV10 finite displacements for the vibrations at Γ, in a clamped cell at 0 K and at low optical frequency", "program": "The DFT code, with our own scripts for combining those by Veithen, Gonze and Ghosez's formula", "known_error": "In our tests on three crystals whose gaps in r²SCAN are under 1.5 eV, CdSe's r was 0.9 times the measured one, GaAs's 1.4 times, and CuCl's had the wrong sign."}, "notes": ["r is in Voigt's notation, with x, y and z along a, b and c. Symmetry gives the entries that aren't listed, and all change sign in the inverted crystal.", "Each largest value is over all polarisations of the light and directions of the field. The field's sense, which isn't given, is the one that makes r positive, and its parts' signs follow that.", "A field E changes the refractive index n by −n³rE/2.", "A direction in square brackets is a lattice vector's.", "If spin–orbit coupling, which this response leaves out, makes the real gap narrower than r²SCAN's is without it, the electrons' response is probably larger, and if it closes or inverts the gap these values don't hold.", "The remaining notes are on the crystal's structure and ground state.", "Without spin–orbit coupling, a narrow gap in r²SCAN+rVV10 of a compound of Sb, Te, Hg or Tl can be too wide as well as too narrow.", "With spin–orbit coupling a gap in r²SCAN+rVV10 is usually too narrow, so it needn't be nearer the real one than the gap without."], "structure": {"cell": {"a": 7.646}, "sites": [["Sr", "4a", 0, 0, 0], ["Ca", "4b", 0.5, 0.5, 0.5], ["Au", "4c", 0.25, 0.25, 0.25], ["Sb", "4d", 0.75, 0.75, 0.75]], "relaxed_in": "r²SCAN+rVV10", "starting_structure": "a calculated one from the Alexandria database"}, "values": {"largest_r_pm_per_V": 1.28, "largest_n3r_pm_per_V": 144, "largest_n3r_over_the_permittivity_along_the_field_pm_per_V": 4.03, "of_the_largest_r": {"light_polarised": "along [111]", "field": "along [111]", "electrons_part_pm_per_V": 0.87, "ions_part_pm_per_V": 0.42, "clamped_permittivity_along_the_field": 35.7, "vibrations_that_give_most": [{"frequency_cm-1": 128, "part_pm_per_V": 0.78, "kinetic_energy": "48% on Sr and 45% on Sb"}, {"frequency_cm-1": 154, "part_pm_per_V": -0.44, "kinetic_energy": "77% on Ca and 22% on Sr"}]}, "r_pm_per_V": {"r41": 1.11}, "electrons_parts_pm_per_V": {"r41": 0.75}, "ions_parts_pm_per_V": {"r41": 0.36}, "refractive_index": 4.818}, "ground_state": {"method": "r²SCAN+rVV10", "program": "dft", "energy_above_hull_meV_per_atom": 47, "magnetic_order": "none"}, "notes_on_the_results": {"notes": ["The electrons' response keeps r²SCAN's own gap, which is about 0.7 eV on its k-mesh, though a mesh can miss the band edges. The cell is clamped, as above its acoustic resonances, so the part that a piezoelectric strain adds is left out.", "The product n³r is largest for about the same light and field as r.", "The ratio of n³r to the clamped permittivity along the field is largest for about the same light and field as r."]}, "run_times": {"this_property": ["r²SCAN DFPT Raman tensors and χ⁽²⁾ with their ground state (4 atoms, 5×5×5 k-mesh, 8×8×8 k-mesh for the density and further k-points of its own for the field's response): 4.8 min on 16 vCPUs (AMD EPYC).", "r²SCAN+rVV10 finite-difference Γ-point phonons with their ground state (4 atoms, 6×6×6 k-mesh): 28 s on 4 vCPUs (AMD EPYC).", "r²SCAN DFPT permittivity and Born charges with their ground state (4 atoms, 6×6×6 k-mesh, 10×10×10 k-mesh for the density and further k-points of its own for the field's response): 99 s on 4 vCPUs (AMD EPYC).", "Together these used 85 vCPU-minutes."]}}